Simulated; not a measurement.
{"formula": "Ru2Si3", "space_group": "P-4c2", "property": "electric field gradients and quadrupole couplings", "method": {"name": "r²SCAN", "program": "dft", "known_error": "In our tests on 74 crystals, 83 quadrupole couplings of various elements lay typically 10% from the measured ones, and within 25% four times in five, though small ones can be far off."}, "notes": ["The gradients are for atoms at rest. Vzz is the tensor's principal value of largest size. A coupling is the size of eQVzz/h, for the isotope's tabulated quadrupole moment Q (Stone, IAEA, INDC(NDS)-0833, 2021). A site's number counts its element's sites in the structure's order.", "The remaining notes are on the crystal's structure and ground state.", "A real form can lie above another if it is made at high pressure or temperature. DFT can also misrank two forms, as r²SCAN puts rutile above anatase, and hcp Co above bcc.", "In an intermetallic compound, boride, carbide or silicide of a transition metal, the gap in r²SCAN can be too wide as well as too narrow."], "values": {"sites": {"Ru1": {"Vzz_1e21_V_per_m2": -9.19, "asymmetry": 0.55, "Vzz_axis": "along c", "isotope": "101Ru", "quadrupole_coupling_size_MHz": 102, "highest_NQR_line_MHz": 29.1}, "Ru2": {"Vzz_1e21_V_per_m2": -0.195, "asymmetry": 0.0, "Vzz_axis": "along c", "isotope": "101Ru", "quadrupole_coupling_size_MHz": 2.16, "highest_NQR_line_MHz": 0.649}, "Ru3": {"Vzz_1e21_V_per_m2": 6.09, "asymmetry": 0.19, "Vzz_axis": "at right angles to c", "isotope": "101Ru", "quadrupole_coupling_size_MHz": 67.7, "highest_NQR_line_MHz": 20.2}, "Si1": {"Vzz_1e21_V_per_m2": -6.05, "asymmetry": 0.32}, "Si2": {"Vzz_1e21_V_per_m2": -7.28, "asymmetry": 0.73}}}, "structure": {"cell": {"a": 5.568, "c": 8.861}, "sites": [["Ru", "2a", 0, 0, 0.25], ["Ru", "2d", 0.5, 0.5, 0], ["Ru", "4i", 0, 0.5, 0.1275], ["Si", "4e", 0.3286, 0.3286, 0.25], ["Si", "8j", 0.1443, 0.2963, 0.907]], "relaxed_in": "r²SCAN", "starting_structure": "a calculated one from the Materials Project"}, "ground_state": {"method": "r²SCAN", "program": "dft", "energy_above_hull_meV_per_atom": 27, "magnetic_order": "none"}, "notes_on_the_results": {"notes": ["By Löwdin's projections, Ru1's d orbitals hold 7.61 electrons, and dxy + dx²−y² − (dxz + dyz)/2 − dz² is −0.20, with z along the axis of Vzz; Ru2's d orbitals hold 7.53 electrons, and dxy + dx²−y² − (dxz + dyz)/2 − dz² is +0.09, with z along the axis of Vzz; Ru3's d orbitals hold 7.56 electrons, and dxy + dx²−y² − (dxz + dyz)/2 − dz² is +0.07, with z along the axis of Vzz. These counts move charge from anions to cations, so they compare only between sites with like neighbours, and to about 0.03 electron. A positive imbalance makes Vzz more positive, but uneven p orbitals, which aren't counted, often outweigh it.", "The remaining notes are on the crystal's structure and ground state.", "The crystal lies 27 meV per atom above another structure of this formula, one from the Materials Project in space group Pbcn."]}, "run_times": {"this_property": ["r²SCAN single point with electric field gradients (20 atoms, 150 k-points): 26 s on 4 vCPUs (AMD EPYC).", "r²SCAN single point (20 atoms, 150 k-points): 36 s on 4 vCPUs (AMD EPYC).", "Together these used 4.1 vCPU-minutes."]}}